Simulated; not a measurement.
{"formula": "Mg2Zn2In3", "space_group": "Cmmm", "property": "orbital make-up of the electronic states", "method": {"name": "r²SCAN, with Löwdin's projections of the states", "program": "our DFT code", "known_error": "In our tests on 61 crystals, our DFT code and VASP agreed within 0.05 eV on a centre and 1 point on a share nine times in ten, but another choice of orbitals often changes a share by 10 to 60% of itself, and typically moves a centre by 0.1 eV, or by 0.3 for an early metal's d and 0.7 for a metal's p."}, "notes": ["Our DFT code projects the states on free atoms' orbitals, made orthogonal by Löwdin's method, and our own script averages over energy, so counts and shares are approximate.", "A shell's centre is the mean energy of the middle 80% of its filled states, over all its element's atoms, and its marks are the means around their 10% and 90% points. Its count includes its share of the bonds, so a formally empty shell has one too.", "In our tests against measurement (in arXiv:1505.05245 and arXiv:2007.11150), r²SCAN put the d states of Zn and Cd 1.6 to 3.2 eV too high.", "Energies are from the Fermi level, and states are counted down to −17 eV. A shell may have gaps between its marks, so its centre is a mean and needn't be a level. Weight in a distant band can pull a mark far out, and the centre too.", "Densities of states are of both spins, and are converged to about 5%, except beside narrow peaks and in dips. Those at the Fermi level are averaged over about 0.1 eV, so beside a steep edge they take in its tail.", "These states are calculated without spin–orbit coupling, which would split In 5p."], "caution": "Some of these results are doubtful; see the notes after them.", "structure": {"cell": {"a": 4.359, "b": 19.15, "c": 3.561}, "sites": [["Mg", "4i", 0, 0.1674, 0], ["Zn", "4j", 0, 0.2817, 0.5], ["In", "2a", 0, 0, 0], ["In", "4j", 0, 0.4211, 0.5]], "relaxed_in": "r²SCAN", "starting_structure": "a calculated one from the Alexandria database"}, "values": {"filled_shells": {"Zn 3d": {"electrons_per_atom": 10.0, "centre_eV": -7.84, "lower_mark_eV": -8.2, "upper_mark_eV": -7.4}, "In 5s": {"electrons_per_atom": 1.3, "centre_eV": -5.18, "lower_mark_eV": -8.9, "upper_mark_eV": -1.2}, "In 5p": {"electrons_per_atom": 2.3, "centre_eV": -3.48, "lower_mark_eV": -7.7, "upper_mark_eV": -0.7}}, "states_at_the_fermi_level_per_eV_per_atom": 0.35, "mean_states_per_eV_per_atom_in_ranges_from_the_fermi_level": {"−1.5 to 0 eV": 0.33, "−0.3 to 0 eV": 0.32, "0 to 0.3 eV": 0.36, "0 to 1.5 eV": 0.37}, "shares_at_the_fermi_level_percent": {"In 5p": 42, "In 5s": 16, "Zn 3d": 1, "the rest": 42}, "states_at_the_fermi_level_per_eV_per_atom_of_its_element": {"Zn 3d": 0.007, "In 5s": 0.12, "In 5p": 0.34}}, "ground_state": {"method": "r²SCAN", "program": "our DFT code", "energy_above_hull_meV_per_atom": 63, "magnetic_order": "none"}, "notes_on_the_results": {"notes": ["Within 1.5 eV of the Fermi level the density of states, per eV and atom and averaged over about 0.1 eV, is highest (0.42) at the upper end of that range. Within 1.5 eV of the Fermi level it is lowest (0.30) at −0.30 eV.", "The rest of the states lies in shells that aren't named, such as most elements' outer s, or in no orbital, as between the atoms. At the Fermi level it is so large that the named shells are a poor description. Most metals' empty p shells aren't projected on, so their neighbours' counts and shares take in part of that weight."]}, "run_times": {"this_property": ["Our DFT code, r²SCAN single point with density of states (7 atoms, 640 k-points, 4,608-point k-mesh for the density of states): 29 s on 16 vCPUs (AMD EPYC)."]}}